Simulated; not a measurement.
{"formula": "Ag5In", "space_group": "Amm2", "property": "relaxed structure and formation energy", "method": {"name": "r²SCAN", "program": "dft", "known_error": "On alloys and other crystals with few anions or none in our tests, it missed measured formation enthalpies by 0.05 eV per atom and volumes by 1.5% on average. Its competing phases and elements may have used any of our builds. Put on one zero, their energies agreed within 0.13 meV per atom in nine of ten, but about one magnetic run in fifty ended in another state."}, "notes": ["A learned potential took the relaxation's first steps, and DFT finished it. No distortion of lower symmetry was looked for, except any that an order of spins or orbitals brings, so the crystal may be unstable against one.", "The hull is built from a list of measured and predicted phases of these elements, in the same method. Most of those were relaxed by a learned potential and then loosely by DFT, which in a few left the potential's cell as it was.", "In our tests the cohesive energies of 22 transition metals missed by 0.4 eV per atom on average, and a compound carries its elements' errors in proportion.", "The states at the Fermi level are averaged over about 0.1 eV.", "A label such as Ag1 counts that element's sites, in the structure's order.", "The formation energy is relative to fcc Ag and tetragonal In."], "values": {"formation_energy_eV_per_atom": -0.02, "energy_above_hull_meV_per_atom": 20, "cohesive_energy_eV_per_atom": 2.81, "band_gap_eV": 0.0, "states_at_fermi_level_per_eV_per_atom": 0.24, "unenhanced_sommerfeld_coefficient_mJ_per_K2_per_mol_of_atoms": 0.56, "density_g_per_cm3": 10.02, "volume_Å3_per_atom": 18.07, "magnetic_order": "none", "dimensions_of_bonding": 3, "is_polar": true, "nearest_neighbours_Å": {"Ag–Ag": 2.87, "Ag–In": 2.94}, "neighbours": {"Ag1": "10 Ag at 2.89 to 3.02 Å and 2 In at 2.97 Å [anticuboctahedron]", "Ag2": "8 Ag (2 at 2.91, 4 at 2.97 and 2 at 3.02 Å) and 4 In at 2.94 Å [anticuboctahedron]", "Ag3": "12 Ag at 2.89 to 3.02 Å [anticuboctahedron]", "Ag4": "10 Ag at 2.87 to 3.02 Å and 2 In at 2.96 Å [anticuboctahedron]", "Ag5": "10 Ag (2 at 2.87, 6 at 2.93 and 2 at 3.02 Å) and 2 In at 2.95 Å [anticuboctahedron]", "In": "10 Ag at 2.94 to 2.97 Å and 2 In at 3.02 Å [anticuboctahedron]"}, "lowest_mixture_of_other_formulas": [{"formula": "Ag7In", "space_group": "Fm-3m", "share_of_atoms": 0.667, "formation_energy_eV_per_atom": -0.032, "structure_is_from": "Alexandria"}, {"formula": "Ag3In", "space_group": "Pmmn", "share_of_atoms": 0.333, "formation_energy_eV_per_atom": -0.054, "structure_is_by_analogy": true}], "energy_above_that_mixture_meV_per_atom": 20}, "structure": {"cell": {"a": 4.783, "b": 3.018, "c": 15.02}, "sites": [["Ag", "2a", 0, 0, 0], ["Ag", "2a", 0, 0, 0.3301], ["Ag", "2a", 0, 0, 0.6641], ["Ag", "2b", 0.5, 0, 0.2132], ["Ag", "2b", 0.5, 0, 0.5511], ["In", "2b", 0.5, 0, 0.8824]], "relaxed_in": "r²SCAN", "before_relaxation": {"source": "a calculated one from the Alexandria database", "space_group": "Amm2", "cell": {"a": 4.792, "b": 3.049, "c": 15.368}, "sites": [["Ag", "2a", 0, 0, 0], ["Ag", "2a", 0, 0, 0.3286], ["Ag", "2a", 0, 0, 0.6635], ["Ag", "2b", 0.5, 0, 0.2131], ["Ag", "2b", 0.5, 0, 0.5512], ["In", "2b", 0.5, 0, 0.8827]]}}, "notes_on_the_results": {"notes": ["Another structure of this formula, one from Alexandria in space group C2/m, lies 20 meV per atom below the crystal. That structure has a formation energy of −0.040 eV per atom and 18.0 Å³ per atom, and is listed with 6 atoms in its primitive cell. On its own mesh of k-points, that structure's gap is zero in r²SCAN.", "No lower state came from starting with parallel spins."]}, "run_times": {"relaxation_and_ground_state": ["The learned potential PET-MAD, first guess at the structure, which DFT may not use (6 atoms): 12 s on 4 vCPUs (Intel Xeon).", "r²SCAN single point, 5 runs (6 atoms): from 15 s (336 k-points, light settings) to 38 s (972 k-points) on 4 vCPUs (Intel Xeon), summing to 1.9 min.", "r²SCAN relaxation (6 atoms, 360 k-points, 6 steps): 34 s on 4 vCPUs (Intel Xeon).", "r²SCAN relaxation (6 atoms, 972 k-points, 4 steps): 18 s on 16 vCPUs (Intel Xeon).", "r²SCAN single point with band energies (6 atoms, 400 k-points, bands at 373 k-points): 30 s on 16 vCPUs (Intel Xeon).", "Together these used 24 vCPU-minutes."]}}